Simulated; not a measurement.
{"formula": "Bi2Mo3O12", "space_group": "P2_1/c", "property": "relaxed structure and ground state", "method": {"name": "PBE+U (U = 4.38 eV on Mo)", "program": "dft", "in_general": "The crystal is relaxed with density functional theory in a plane-wave PAW code, using PBE+U, with spin. That is PBE, a GGA functional, with Dudarev's U of 2.4 eV on V, 2.8 eV on Cr, 3.9 eV on Mn, 3.5 eV on Fe, 3.32 eV on Co, 6.2 eV on Ni, 4.38 eV on Mo and 6.2 eV on W. DFT starts from a learned potential's guess (PET-MAD or PET-OMat) where that lies near the starting structure, and from the starting structure too where the guess goes far. A few collinear magnetic orders are tried wherever a moment survives, and the relaxation keeps the starting symmetry unless such an order, or an order of the orbitals, lowers it. All this is at 0 K, for perfectly ordered crystals, without zero-point energy, spin–orbit coupling or long-range dispersion forces. Each U acts on the metal's d orbitals, made orthogonal to its neighbours' orbitals. The values are those that Wang et al. use (2021, Sci. Rep. 11, 15496), but we refitted V's, Cr's and Fe's to measured enthalpies, since theirs act on other orbitals and are too strong on these. With a U the d electrons can settle in several states. So where a magnetic ion's electrons have a choice of orbitals, or a magnet has little or no gap, the DFT code searches for the lowest state within the cell. Where its orbitals have less symmetry than the crystal, the atoms are free to follow.", "caveats": ["Spin–orbit coupling, which is left out, may narrow this gap. In our tests on 266 insulators with bismuth, pooled over methods from PBE and r²SCAN to hybrids and G₀W₀, it took 0.45 eV off the gap in the median, and up to 1.7.", "The reference energies of O₂, F₂, Cl₂ and each metal with a U, and most values of U, were fitted to measured formation enthalpies, which may have included this crystal's."]}, "values": {"volume_Å3_per_atom": 14.86, "density_g_per_cm3": 5.9, "formation_energy_eV_per_atom": -1.863, "band_gap_eV": 2.78, "least_direct_gap_eV": 2.79, "magnetic_order": "none"}, "structure": {"cell": {"a": 7.81, "b": 11.703, "c": 12.022, "beta": 113.13}, "sites": [["Bi", "4e", 0.0893, 0.1332, 0.417], ["Bi", "4e", 0.2537, 0.6329, 0.7519], ["Mo", "4e", 0.0431, 0.6138, 0.4185], ["Mo", "4e", 0.2663, 0.1362, 0.7988], ["Mo", "4e", 0.4264, 0.6476, 0.1109], ["O", "4e", 0.0498, 0.2083, 0.8037], ["O", "4e", 0.0586, 0.0532, 0.2376], ["O", "4e", 0.1227, 0.2098, 0.0723], ["O", "4e", 0.1384, 0.5482, 0.5738], ["O", "4e", 0.1623, 0.066, 0.6592], ["O", "4e", 0.2193, 0.695, 0.1472], ["O", "4e", 0.2257, 0.7013, 0.4233], ["O", "4e", 0.3048, 0.5657, 0.9799], ["O", "4e", 0.3131, 0.0322, 0.906], ["O", "4e", 0.3723, 0.2067, 0.4225], ["O", "4e", 0.4623, 0.046, 0.2809], ["O", "4e", 0.4905, 0.191, 0.792]], "relaxed_in": "PBE+U (U = 4.38 eV on Mo)", "starting_structure": "a calculated one from the Materials Project", "before_relaxation": {"space_group": "P2_1/c", "cell": {"a": 7.695, "b": 11.408, "c": 11.848, "beta": 114.31}, "sites": [["Bi", "4e", 0.093, 0.1293, 0.4224], ["Bi", "4e", 0.2611, 0.6328, 0.7582], ["Mo", "4e", 0.0477, 0.6154, 0.4189], ["Mo", "4e", 0.2594, 0.1318, 0.7952], ["Mo", "4e", 0.4239, 0.6484, 0.1069], ["O", "4e", 0.0471, 0.2075, 0.8012], ["O", "4e", 0.059, 0.0517, 0.2384], ["O", "4e", 0.1244, 0.2119, 0.0769], ["O", "4e", 0.1421, 0.5485, 0.5752], ["O", "4e", 0.1526, 0.0575, 0.6535], ["O", "4e", 0.22, 0.6961, 0.1464], ["O", "4e", 0.2328, 0.7074, 0.4279], ["O", "4e", 0.297, 0.5578, 0.9777], ["O", "4e", 0.3105, 0.0272, 0.9056], ["O", "4e", 0.3785, 0.2068, 0.4307], ["O", "4e", 0.4579, 0.0479, 0.2802], ["O", "4e", 0.4831, 0.1889, 0.7897]]}}, "notes_on_the_results": {"notes": ["Relaxed Bi₂Mo₃O₁₂: space group P2_1/c, 68 atoms in the primitive cell, 14.86 Å³ per atom, 5.90 g/cm³", "Neighbours: Bi1 has 8 O at 2.25 to 2.95 Å. Bi2 has 8 O at 2.21 to 2.90 Å. Mo1 and Mo2 have 5 O (4 at 1.70 to 1.91 and 1 at 2.30 to 2.39 Å) [more O from 2.76 Å]. Mo3 has 5 O (4 at 1.72 to 1.92 and 1 at 2.18 Å) [distorted MoO₅ square pyramid; 1 more O at 2.81 Å]. O1 and O6 have 1 Mo at 1.91 to 1.92 Å and 2 Bi at 2.25 to 2.37 Å. O2 has 1 Mo at 1.87 Å and 2 Bi at 2.28 and 2.62 Å. O3 and O11 have 1 Mo at 1.72 to 1.75 Å and 1 Bi at 2.56 to 2.59 Å (Mo–O–Bi 130 to 140°). O4, O10 and O12 have 2 Mo (1 at 1.88 to 1.90 and 1 at 2.18 to 2.39 Å) and 1 Bi at 2.21 to 2.36 Å. O5 and O8 have 1 Mo at 1.75 to 1.77 Å and 2 Bi at 2.73 to 2.95 Å. O7 has 1 Mo at 1.74 Å and 1 Bi at 2.90 Å (Mo–O–Bi 131°). O9 has 1 Mo at 1.70 Å. The shortest Mo–Mo distance is 3.36 Å, Bi–Mo 3.57 Å and Bi–Bi 3.81 Å.", "DFT ends in this structure from the starting structure. From a learned potential's guess it ends instead in another form, with space group P2_1/c and 15.25 Å³ per atom, which is 9 meV per atom lower.", "Written out, that form is {\"group\": \"P2_1/c\", \"cell\": {\"a\": 7.585, \"b\": 12.065, \"c\": 11.924, \"beta\": 108.09}, \"sites\": [[\"Bi\", \"4e\", 0.1003, 0.1332, 0.4266], [\"Bi\", \"4e\", 0.2609, 0.6286, 0.7335], [\"Mo\", \"4e\", 0.0715, 0.6378, 0.4077], [\"Mo\", \"4e\", 0.2378, 0.1073, 0.7637], [\"Mo\", \"4e\", 0.4133, 0.6231, 0.0841], [\"O\", \"4e\", 0.0716, 0.1939, 0.8077], [\"O\", \"4e\", 0.0587, 0.0618, 0.2244], [\"O\", \"4e\", 0.098, 0.226, 0.0652], [\"O\", \"4e\", 0.1689, 0.5661, 0.5462], [\"O\", \"4e\", 0.1221, 0.0458, 0.6205], [\"O\", \"4e\", 0.2369, 0.7049, 0.1253], [\"O\", \"4e\", 0.237, 0.7278, 0.381], [\"O\", \"4e\", 0.2921, 0.5416, 0.9596], [\"O\", \"4e\", 0.3032, 0.0033, 0.8665], [\"O\", \"4e\", 0.4027, 0.1898, 0.4541], [\"O\", \"4e\", 0.4828, 0.0342, 0.299], [\"O\", \"4e\", 0.4409, 0.1822, 0.7611]]}", "Neighbours in that form: Bi1 and Bi2 have 8 O at 2.25 to 2.83 Å. Mo1, Mo2 and Mo3 have 4 O at 1.72 to 1.85 Å [MoO₄ tetrahedron, angles 103 to 121°]. O1, O2, O5 and O6 have 1 Mo at 1.82 to 1.85 Å and 2 Bi at 2.36 to 2.75 Å. O3, O4, O7, O10 and O12 have 1 Mo at 1.76 to 1.81 Å and 1 Bi at 2.25 to 2.51 Å (Mo–O–Bi 130 to 140°). O8 has 1 Mo at 1.78 Å and 2 Bi at 2.52 and 2.83 Å. O9 has 1 Mo at 1.72 Å. O11 has 1 Mo at 1.74 Å and 1 Bi at 2.55 Å (Mo–O–Bi 144°). The shortest Bi–Mo distance is 3.70 Å and Mo–Mo 3.82 Å.", "What follows is of the first structure, and not of that form.", "Formation energy: −1.863 eV per atom, from rhombohedral Bi (space group R-3m), Mo's fitted energy and O₂'s fitted energy.", "Magnetism: no moments survive from a start with parallel spins.", "Occupations of the d shells' natural orbitals, out of 1 for each spin, with U = 4.38 eV on Mo: Mo1, 0.41 × 2, 0.40, 0.39, 0.37 in both spins; Mo2, 0.42 × 2, 0.40, 0.38, 0.36 in both spins; Mo3, 0.41 × 2, 0.40, 0.39, 0.36 in both spins.", "Band gap (PBE+U): 2.78 eV, indirect, from a point near k = (0.17, 0, 0.33) to a point near k = (0.04, 0, 0.11). At their nearest, the two edges' k-points lie 0.20 Å⁻¹ apart. The least direct gap is 2.79 eV, at a point near k = (0.1, 0, 0.34). Spin–orbit coupling, which is left out, may narrow this gap. In our tests on 266 insulators with bismuth, pooled over methods from PBE and r²SCAN to hybrids and G₀W₀, it took 0.45 eV off the gap in the median, and up to 1.7. Here k is in the reciprocal axes of the conventional cell."]}, "run_times": {"this_calculation": ["The learned potential PET-MAD, first guess at the structure, which DFT may not use (68 atoms): 33 s on 4 vCPUs (AMD EPYC).", "PBE+U single point, 4 runs (68 atoms): from 26 s to 72 s (both of those: 40 k-points) on 16 vCPUs, summing to 2.9 min.", "PBE+U relaxation, 3 runs (68 atoms): from 21 s (12 k-points, 5 steps) to 33 s (8 k-points, 9 steps) on 16 vCPUs, summing to 83 s.", "PBE+U single point with band energies, 3 runs (68 atoms, 40 k-points): from 31 s (bands at 10 k-points) to 61 s (bands at 59 k-points) on 16 vCPUs (AMD EPYC), summing to 2.4 min.", "Together these used 1.8 vCPU-hours."]}}